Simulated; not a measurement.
{"material": "amorphous Ti₀.₉Sc₀.₁O₁.₉₅ on GaN", "family": "amorphous insulators on GaN and silicon carbide", "design": {"channel": "GaN", "host": "Ti", "guest": "Sc", "share": 0.1, "nitrogen": 0}, "what": "one periodic stack of amorphous Ti₀.₉Sc₀.₁O₁.₉₅ and GaN(0001), with two interfaces", "formula": "Ga120Sc4Ti34H18N120O83", "method": "Quenched from the melt with the learned potential PET-MAD, and partly relaxed in r²SCAN with the channel's inner planes held. The barriers use this stack's line-up, HSE06 edges for the channel, and dielectric-dependent PBE0 edges for the vibrating glass. The channel is two mirrored halves, whose backs are capped with hydrogen and face each other across a gap.", "check_against_measurements": {"summary": "Barriers for holes were compared with 18 photoemission values from three groups, mostly of simple oxides on GaN. A change of insulator within one group's values was 0.63 eV off, against 1.03 eV for predicting no change, but among the metal oxides alone it was hardly better than predicting no change. Barriers for electrons failed the same check (1.6 eV off, no better than no change), and oxynitrides, the interface's own dipole and the other properties are unchecked.", "properties": {"barrier for holes": {"bar": "missed, with an error in a change of 0.63 eV, where 0.5 was allowed and predicting no change gives 1.03", "least_change_taken_as_resolved": "0.65 eV"}}, "failed": {"barrier for electrons": "an error in a change of 1.63 eV, against a bar of 0.50 and 1.60 for predicting no change"}}, "known_limit": "Against 12 measured cases on GaN and SiC, ten of this method's conduction edges were within about 0.8 eV, as often high as low. MgO's was about 3 eV too low, and that of an oxide of Al and Ti 1.5 eV too high. So a change in the barrier for electrons between insulators was no better than predicting none.", "caveats": ["By our own rule, a cell is partly crystallised if its cations' strongest Bragg peak is over half a perfect crystal's. Glassy ones have 0.15 to 0.4 of it, and some lie between.", "The hybrid's gaps of these glasses can miss those of real films by about 2 eV either way. Silica's is 9.9 eV against a measured 8.9 (Afanas'ev and Stesmans, 2000), and MgO's barriers on GaN are 2.3 eV for holes and 0.1 for electrons, against a measured 1.2 and 2.8 (Supardan and colleagues, 2019)."], "against_photoemission": "This very pair wasn't compared. In the check's TiO₂ on GaN, the insulator's conduction edge over the channel's valence edge is 0.53 eV above one group's measured value, and the barrier for holes is 0.34 eV above one group's measured value. This design may miss by another amount.", "quench_ps": 14.4, "partly_crystallised": false, "strongest_bragg_peak_of_the_cations": 0.26, "barriers_ev": {"electrons": 0.542, "holes": 1.072}, "r2scan_gap_at_one_k_point_ev": 2.064, "largest_force_left_ev_angstrom": 0.139, "structure_from_learned_potential": {"lattice_angstrom": [[9.567, 5.524, 0.0], [-9.567, 5.524, 0.0], [0.0, 0.0, 46.023]], "sites_fractional": [["Ga", 0.0008, 0.5045, 0.6089], ["Ga", 0.1668, 0.8357, 0.6107], ["Ga", 0.9977, 0.0007, 0.6069], ["Ga", 0.1699, 0.3384, 0.6113], ["Ga", 0.3322, 0.6687, 0.609], ["Ga", 0.3311, 0.1692, 0.6077], ["Ga", 0.5008, 0.504, 0.6109], ["Ga", 0.6659, 0.8366, 0.6072], ["Ga", 0.4957, 0.0049, 0.6068], ["Ga", 0.6641, 0.3364, 0.6093], ["Ga", 0.8327, 0.668, 0.6096], ["Ga", 0.8292, 0.1668, 0.6109], ["N", 0.1678, 0.67, 0.5948], ["N", 0.3286, 0.0016, 0.5945], ["N", 0.1645, 0.1698, 0.5958], ["N", 0.336, 0.5036, 0.5957], ["N", 0.4983, 0.8372, 0.5952], ["N", 0.4986, 0.3381, 0.5955], ["N", 0.6663, 0.6688, 0.5952], ["N", 0.8315, 0.0042, 0.5945], ["N", 0.6661, 0.172, 0.5952], ["N", 0.8316, 0.5013, 0.5959], ["N", 0.9999, 0.8323, 0.5954], ["N", 0.9989, 0.3336, 0.5975], ["Ga", 0.1672, 0.6676, 0.5531], ["Ga", 0.3319, 0.9994, 0.5527], ["Ga", 0.1666, 0.1677, 0.5532], ["Ga", 0.3341, 0.5004, 0.5536], ["Ga", 0.4993, 0.8333, 0.5528], ["Ga", 0.5002, 0.3346, 0.5532], ["Ga", 0.6664, 0.6662, 0.5531], ["Ga", 0.8329, 0.001, 0.5527], ["Ga", 0.6674, 0.1679, 0.5531], ["Ga", 0.8332, 0.5002, 0.5534], ["Ga", 0.0003, 0.8324, 0.5532], ["Ga", 0.0, 0.333, 0.5542], ["N", 0.0, 0.5, 0.5393], ["N", 0.1667, 0.8333, 0.5393], ["N", 0.0, 0.0, 0.5393], ["N", 0.1667, 0.3333, 0.5393], ["N", 0.3333, 0.6667, 0.5393], ["N", 0.3333, 0.1667, 0.5393], ["N", 0.5, 0.5, 0.5393], ["N", 0.6667, 0.8333, 0.5393], ["N", 0.5, 0.0, 0.5393], ["N", 0.6667, 0.3333, 0.5393], ["N", 0.8333, 0.6667, 0.5393], ["N", 0.8333, 0.1667, 0.5393], ["Ga", 0.0, 0.5, 0.4968], ["Ga", 0.1667, 0.8333, 0.4968], ["Ga", 0.0, 0.0, 0.4968], ["Ga", 0.1667, 0.3333, 0.4968], ["Ga", 0.3333, 0.6667, 0.4968], ["Ga", 0.3333, 0.1667, 0.4968], ["Ga", 0.5, 0.5, 0.4968], ["Ga", 0.6667, 0.8333, 0.4968], ["Ga", 0.5, 0.0, 0.4968], ["Ga", 0.6667, 0.3333, 0.4968], ["Ga", 0.8333, 0.6667, 0.4968], ["Ga", 0.8333, 0.1667, 0.4968], ["N", 0.1667, 0.6667, 0.4829], ["N", 0.3333, 1.0, 0.4829], ["N", 0.1667, 0.1667, 0.4829], ["N", 0.3333, 0.5, 0.4829], ["N", 0.5, 0.8333, 0.4829], ["N", 0.5, 0.3333, 0.4829], ["N", 0.6667, 0.6667, 0.4829], ["N", 0.8333, 1.0, 0.4829], ["N", 0.6667, 0.1667, 0.4829], ["N", 0.8333, 0.5, 0.4829], ["N", 0.0, 0.8333, 0.4829], ["N", 1.0, 0.3333, 0.4829], ["Ga", 0.1667, 0.6667, 0.4403], ["Ga", 0.3333, 1.0, 0.4403], ["Ga", 0.1667, 0.1667, 0.4403], ["Ga", 0.3333, 0.5, 0.4403], ["Ga", 0.5, 0.8333, 0.4403], ["Ga", 0.5, 0.3333, 0.4403], ["Ga", 0.6667, 0.6667, 0.4403], ["Ga", 0.8333, 1.0, 0.4403], ["Ga", 0.6667, 0.1667, 0.4403], ["Ga", 0.8333, 0.5, 0.4403], ["Ga", 0.0, 0.8333, 0.4403], ["Ga", 1.0, 0.3333, 0.4403], ["N", 0.0, 0.5, 0.4264], ["N", 0.1667, 0.8333, 0.4264], ["N", 0.0, 0.0, 0.4264], ["N", 0.1667, 0.3333, 0.4264], ["N", 0.3333, 0.6667, 0.4264], ["N", 0.3333, 0.1667, 0.4264], ["N", 0.5, 0.5, 0.4264], ["N", 0.6667, 0.8333, 0.4264], ["N", 0.5, 0.0, 0.4264], ["N", 0.6667, 0.3333, 0.4264], ["N", 0.8333, 0.6667, 0.4264], ["N", 0.8333, 0.1667, 0.4264], ["Ga", 0.0, 0.5, 0.3839], ["Ga", 0.1667, 0.8333, 0.3839], ["Ga", 0.0, 0.0, 0.3839], ["Ga", 0.1667, 0.3333, 0.3839], ["Ga", 0.3333, 0.6667, 0.3839], ["Ga", 0.3333, 0.1667, 0.3839], ["Ga", 0.5, 0.5, 0.3839], ["Ga", 0.6667, 0.8333, 0.3839], ["Ga", 0.5, 0.0, 0.3839], ["Ga", 0.6667, 0.3333, 0.3839], ["Ga", 0.8333, 0.6667, 0.3839], ["Ga", 0.8333, 0.1667, 0.3839], ["N", 0.1667, 0.6667, 0.37], ["N", 0.3333, 1.0, 0.37], ["N", 0.1667, 0.1667, 0.37], ["N", 0.3333, 0.5, 0.37], ["N", 0.5, 0.8333, 0.37], ["N", 0.5, 0.3333, 0.37], ["N", 0.6667, 0.6667, 0.37], ["N", 0.8333, 1.0, 0.37], ["N", 0.6667, 0.1667, 0.37], ["N", 0.8333, 0.5, 0.37], ["N", 0.0, 0.8333, 0.37], ["N", 1.0, 0.3333, 0.37], ["H", 0.3333, 1.0, 0.3478], ["H", 0.1667, 0.1667, 0.3478], ["H", 0.3333, 0.5, 0.3478], ["H", 0.5, 0.8333, 0.3478], ["H", 0.6667, 0.6667, 0.3478], ["H", 0.6667, 0.1667, 0.3478], ["H", 0.8333, 0.5, 0.3478], ["H", 0.0, 0.8333, 0.3478], ["H", 1.0, 0.3333, 0.3478], ["Ga", 0.9988, 0.5018, 0.001], ["Ga", 0.1632, 0.8295, 0.0006], ["Ga", 0.9968, 0.9976, 0.0014], ["Ga", 0.1655, 0.3356, 0.9983], ["Ga", 0.3323, 0.6689, 0.9997], ["Ga", 0.3319, 0.1669, 0.0009], ["Ga", 0.4992, 0.4986, 0.0004], ["Ga", 0.6637, 0.8314, 0.0015], ["Ga", 0.4986, 0.0004, 0.9991], ["Ga", 0.6621, 0.3333, 0.0001], ["Ga", 0.8269, 0.6629, 0.002], ["Ga", 0.8317, 0.1686, 0.9999], ["N", 0.1652, 0.6654, 0.0148], ["N", 0.3301, 0.9981, 0.0133], ["N", 0.1642, 0.1683, 0.0138], ["N", 0.3323, 0.501, 0.0127], ["N", 0.4978, 0.8347, 0.0139], ["N", 0.4978, 0.3324, 0.0147], ["N", 0.6623, 0.6646, 0.0156], ["N", 0.8307, 0.0013, 0.0136], ["N", 0.6636, 0.1666, 0.0139], ["N", 0.8297, 0.4978, 0.0147], ["N", 0.997, 0.8305, 0.0147], ["N", 0.0006, 0.3343, 0.0138], ["Ga", 0.1666, 0.6664, 0.0567], ["Ga", 0.3332, 0.9997, 0.0561], ["Ga", 0.1666, 0.1676, 0.0562], ["Ga", 0.3331, 0.5, 0.0557], ["Ga", 0.4994, 0.8336, 0.0562], ["Ga", 0.5003, 0.3335, 0.0567], ["Ga", 0.666, 0.6661, 0.0571], ["Ga", 0.833, 0.0005, 0.0563], ["Ga", 0.6662, 0.1666, 0.0561], ["Ga", 0.8328, 0.4994, 0.0567], ["Ga", 0.9999, 0.8328, 0.0567], ["Ga", 0.0006, 0.3334, 0.0561], ["N", 0.0, 0.5, 0.0703], ["N", 0.1667, 0.8333, 0.0703], ["N", 0.0, 0.0, 0.0703], ["N", 0.1667, 0.3333, 0.0703], ["N", 0.3333, 0.6667, 0.0703], ["N", 0.3333, 0.1667, 0.0703], ["N", 0.5, 0.5, 0.0703], ["N", 0.6667, 0.8333, 0.0703], ["N", 0.5, 0.0, 0.0703], ["N", 0.6667, 0.3333, 0.0703], ["N", 0.8333, 0.6667, 0.0703], ["N", 0.8333, 0.1667, 0.0703], ["Ga", 0.0, 0.5, 0.1129], ["Ga", 0.1667, 0.8333, 0.1129], ["Ga", 0.0, 0.0, 0.1129], ["Ga", 0.1667, 0.3333, 0.1129], ["Ga", 0.3333, 0.6667, 0.1129], ["Ga", 0.3333, 0.1667, 0.1129], ["Ga", 0.5, 0.5, 0.1129], ["Ga", 0.6667, 0.8333, 0.1129], ["Ga", 0.5, 0.0, 0.1129], ["Ga", 0.6667, 0.3333, 0.1129], ["Ga", 0.8333, 0.6667, 0.1129], ["Ga", 0.8333, 0.1667, 0.1129], ["N", 0.1667, 0.6667, 0.1268], ["N", 0.3333, 1.0, 0.1268], ["N", 0.1667, 0.1667, 0.1268], ["N", 0.3333, 0.5, 0.1268], ["N", 0.5, 0.8333, 0.1268], ["N", 0.5, 0.3333, 0.1268], ["N", 0.6667, 0.6667, 0.1268], ["N", 0.8333, 1.0, 0.1268], ["N", 0.6667, 0.1667, 0.1268], ["N", 0.8333, 0.5, 0.1268], ["N", 0.0, 0.8333, 0.1268], ["N", 1.0, 0.3333, 0.1268], ["Ga", 0.1667, 0.6667, 0.1693], ["Ga", 0.3333, 1.0, 0.1693], ["Ga", 0.1667, 0.1667, 0.1693], ["Ga", 0.3333, 0.5, 0.1693], ["Ga", 0.5, 0.8333, 0.1693], ["Ga", 0.5, 0.3333, 0.1693], ["Ga", 0.6667, 0.6667, 0.1693], ["Ga", 0.8333, 1.0, 0.1693], ["Ga", 0.6667, 0.1667, 0.1693], ["Ga", 0.8333, 0.5, 0.1693], ["Ga", 0.0, 0.8333, 0.1693], ["Ga", 1.0, 0.3333, 0.1693], ["N", 0.0, 0.5, 0.1832], ["N", 0.1667, 0.8333, 0.1832], ["N", 0.0, 0.0, 0.1832], ["N", 0.1667, 0.3333, 0.1832], ["N", 0.3333, 0.6667, 0.1832], ["N", 0.3333, 0.1667, 0.1832], ["N", 0.5, 0.5, 0.1832], ["N", 0.6667, 0.8333, 0.1832], ["N", 0.5, 0.0, 0.1832], ["N", 0.6667, 0.3333, 0.1832], ["N", 0.8333, 0.6667, 0.1832], ["N", 0.8333, 0.1667, 0.1832], ["Ga", 0.0, 0.5, 0.2257], ["Ga", 0.1667, 0.8333, 0.2257], ["Ga", 0.0, 0.0, 0.2257], ["Ga", 0.1667, 0.3333, 0.2257], ["Ga", 0.3333, 0.6667, 0.2257], ["Ga", 0.3333, 0.1667, 0.2257], ["Ga", 0.5, 0.5, 0.2257], ["Ga", 0.6667, 0.8333, 0.2257], ["Ga", 0.5, 0.0, 0.2257], ["Ga", 0.6667, 0.3333, 0.2257], ["Ga", 0.8333, 0.6667, 0.2257], ["Ga", 0.8333, 0.1667, 0.2257], ["N", 0.1667, 0.6667, 0.2396], ["N", 0.3333, 1.0, 0.2396], ["N", 0.1667, 0.1667, 0.2396], ["N", 0.3333, 0.5, 0.2396], ["N", 0.5, 0.8333, 0.2396], ["N", 0.5, 0.3333, 0.2396], ["N", 0.6667, 0.6667, 0.2396], ["N", 0.8333, 1.0, 0.2396], ["N", 0.6667, 0.1667, 0.2396], ["N", 0.8333, 0.5, 0.2396], ["N", 0.0, 0.8333, 0.2396], ["N", 1.0, 0.3333, 0.2396], ["H", 0.3333, 1.0, 0.2618], ["H", 0.1667, 0.1667, 0.2618], ["H", 0.3333, 0.5, 0.2618], ["H", 0.5, 0.8333, 0.2618], ["H", 0.6667, 0.6667, 0.2618], ["H", 0.6667, 0.1667, 0.2618], ["H", 0.8333, 0.5, 0.2618], ["H", 0.0, 0.8333, 0.2618], ["H", 1.0, 0.3333, 0.2618], ["Ti", 0.4819, 0.3275, 0.9333], ["Ti", 0.7886, 0.4248, 0.7281], ["O", 0.095, 0.7134, 0.7707], ["O", 0.444, 0.0874, 0.8076], ["Ti", 0.5221, 0.5662, 0.8848], ["Ti", 0.7673, 0.8611, 0.7216], ["O", 0.6685, 0.6992, 0.8621], ["O", 0.8274, 0.5083, 0.8625], ["O", 0.9794, 0.4999, 0.9608], ["Ti", 0.9308, 0.1886, 0.8267], ["O", 0.6386, 0.8912, 0.7446], ["Ti", 0.8294, 0.3478, 0.9457], ["O", 0.1569, 0.5411, 0.6964], ["O", 0.4972, 0.0029, 0.9593], ["O", 0.9603, 0.9644, 0.6454], ["O", 0.4808, 0.0538, 0.7508], ["O", 0.5227, 0.3127, 0.6978], ["O", 0.8104, 0.6675, 0.9621], ["Ti", 0.7293, 0.9281, 0.7835], ["O", 0.666, 0.3407, 0.9591], ["Sc", 0.1526, 0.6275, 0.737], ["O", 0.5942, 0.4797, 0.907], ["O", 0.3386, 0.1891, 0.9612], ["O", 0.0822, 0.5162, 0.8568], ["O", 0.6815, 0.0644, 0.792], ["O", 0.4954, 0.0231, 0.6471], ["O", 0.3203, 0.4829, 0.8781], ["O", 0.3497, 0.7734, 0.742], ["O", 0.8966, 0.0277, 0.806], ["Ti", 0.2034, 0.703, 0.9352], ["O", 0.9469, 0.4619, 0.7486], ["O", 0.3503, 0.2238, 0.7568], ["O", 0.8059, 0.6658, 0.6501], ["O", 0.6977, 0.3258, 0.8092], ["Ti", 0.6455, 0.4798, 0.6743], ["O", 0.3873, 0.5422, 0.699], ["O", 0.8147, 0.7787, 0.9137], ["O", 0.0101, 0.9875, 0.9618], ["O", 0.1225, 0.945, 0.8043], ["Ti", 0.6247, 0.9878, 0.6675], ["O", 0.4886, 0.1813, 0.9151], ["O", 0.5631, 0.4836, 0.8253], ["Ti", 0.8383, 0.8321, 0.8761], ["O", 0.0421, 0.2422, 0.9069], ["O", 0.3136, 0.8603, 0.9101], ["Ti", 0.1547, 0.8829, 0.8861], ["O", 0.6634, 0.0583, 0.9059], ["O", 0.8635, 0.3521, 0.906], ["O", 0.349, 0.1679, 0.6473], ["O", 0.6639, 0.7166, 0.6967], ["Ti", 0.8426, 0.1905, 0.7016], ["Ti", 0.4959, 0.9138, 0.7286], ["Sc", 0.9776, 0.8102, 0.9408], ["O", 0.0089, 0.2606, 0.6877], ["O", 0.1376, 0.7967, 0.9606], ["Sc", 0.0509, 0.0256, 0.7742], ["O", 0.1673, 0.3308, 0.9576], ["O", 0.1224, 0.9773, 0.9127], ["O", 0.6119, 0.0864, 0.6983], ["O", 0.0395, 0.6927, 0.9058], ["Ti", 0.6011, 0.1707, 0.7864], ["O", 0.9553, 0.3214, 0.8007], ["O", 0.6498, 0.7985, 0.9624], ["Ti", 0.8394, 0.149, 0.8915], ["O", 0.9365, 0.8703, 0.7001], ["O", 0.8569, 0.8951, 0.7583], ["Ti", 0.0507, 0.744, 0.8037], ["O", 0.8706, 0.1872, 0.7409], ["O", 0.331, 0.5485, 0.8186], ["O", 0.5268, 0.6728, 0.9127], ["O", 0.8588, 0.6273, 0.807], ["O", 0.7849, 0.9883, 0.6944], ["O", 0.207, 0.792, 0.8275], ["Ti", 0.1939, 0.3963, 0.9186], ["Ti", 0.7312, 0.4829, 0.8278], ["O", 0.8321, 0.2014, 0.9605], ["Ti", 0.6513, 0.6681, 0.9415], ["Ti", 0.4516, 0.1901, 0.7331], ["Ti", 0.4928, 0.0223, 0.9218], ["O", 0.8297, 0.2084, 0.8557], ["O", 0.1202, 0.7464, 0.7047], ["Ti", 0.278, 0.3527, 0.7507], ["O", 0.8117, 0.3387, 0.6986], ["O", 0.4894, 0.8275, 0.6912], ["Ti", 0.9674, 0.5192, 0.8847], ["O", 0.0193, 0.5406, 0.6477], ["O", 0.5209, 0.4944, 0.9603], ["O", 0.5275, 0.5281, 0.6518], ["O", 0.2915, 0.0208, 0.8635], ["O", 0.2383, 0.2944, 0.7141], ["O", 0.1504, 0.5355, 0.9139], ["O", 0.6569, 0.8334, 0.6479], ["Ti", 0.1953, 0.3941, 0.6868], ["O", 0.3364, 0.0525, 0.7009], ["O", 0.6431, 0.3453, 0.6498], ["Ti", 0.2074, 0.4597, 0.8473], ["Ti", 0.0034, 0.3308, 0.763], ["Ti", 0.4644, 0.1558, 0.6706], ["Ti", 0.2824, 0.9784, 0.8259], ["Ti", 0.1293, 0.9145, 0.7061], ["O", 0.1828, 0.4636, 0.7519], ["Ti", 0.1612, 0.668, 0.6678], ["O", 0.9984, 0.8344, 0.8627], ["O", 0.636, 0.3067, 0.7514], ["O", 0.111, 0.2271, 0.7701], ["Ti", 0.4837, 0.6668, 0.6745], ["O", 0.1078, 0.2722, 0.8399], ["O", 0.1278, 0.9611, 0.7412], ["Sc", 0.164, 0.1451, 0.9393], ["O", 0.1808, 0.8312, 0.6503], ["O", 0.7786, 0.1304, 0.6495], ["O", 0.7631, 0.5474, 0.7059], ["O", 0.4445, 0.4974, 0.768], ["Ti", 0.494, 0.5744, 0.8029], ["O", 0.3304, 0.668, 0.6495], ["O", 0.2158, 0.3635, 0.6496], ["O", 0.3106, 0.6801, 0.9602], ["Ti", 0.8279, 0.8312, 0.6659], ["O", 0.6166, 0.765, 0.7995], ["O", 0.3226, 0.3172, 0.9166], ["O", 0.86, 0.0061, 0.8756]]}, "structure_after_r2scan": {"lattice_angstrom": [[9.567, 5.524, 0.0], [-9.567, 5.524, 0.0], [0.0, 0.0, 46.023]], "sites_fractional": [["Ga", 0.0024, 0.5034, 0.6091], ["Ga", 0.1683, 0.8344, 0.6116], ["Ga", 0.0001, 0.0004, 0.6073], ["Ga", 0.1694, 0.3365, 0.6125], ["Ga", 0.3344, 0.6679, 0.6092], ["Ga", 0.3336, 0.1684, 0.6086], ["Ga", 0.5034, 0.5025, 0.6108], ["Ga", 0.6685, 0.8354, 0.6071], ["Ga", 0.4978, 0.0037, 0.6067], ["Ga", 0.6665, 0.3362, 0.6095], ["Ga", 0.8343, 0.6669, 0.6092], ["Ga", 0.832, 0.1664, 0.6118], ["N", 0.1699, 0.6697, 0.5952], ["N", 0.3303, 0.0006, 0.595], ["N", 0.1674, 0.1702, 0.5964], ["N", 0.3359, 0.5007, 0.5966], ["N", 0.5006, 0.8362, 0.5953], ["N", 0.5004, 0.3366, 0.5956], ["N", 0.6678, 0.6677, 0.5951], ["N", 0.8339, 0.004, 0.5949], ["N", 0.669, 0.1712, 0.5957], ["N", 0.8338, 0.5007, 0.5959], ["N", 0.0021, 0.832, 0.5956], ["N", 0.0003, 0.3327, 0.5977], ["Ga", 0.1674, 0.6677, 0.5533], ["Ga", 0.3318, 0.9994, 0.5529], ["Ga", 0.1671, 0.1681, 0.5535], ["Ga", 0.3337, 0.4997, 0.5539], ["Ga", 0.4996, 0.8332, 0.5529], ["Ga", 0.5003, 0.3343, 0.5533], ["Ga", 0.6666, 0.6661, 0.553], ["Ga", 0.8334, 0.0012, 0.5529], ["Ga", 0.6681, 0.168, 0.5533], ["Ga", 0.8335, 0.5002, 0.5533], ["Ga", 0.0007, 0.8325, 0.5533], ["Ga", 0.0001, 0.3327, 0.5543], ["N", 0.0, 0.5, 0.5393], ["N", 0.1667, 0.8333, 0.5393], ["N", 0.0, 0.0, 0.5393], ["N", 0.1667, 0.3333, 0.5393], ["N", 0.3333, 0.6667, 0.5393], ["N", 0.3333, 0.1667, 0.5393], ["N", 0.5, 0.5, 0.5393], ["N", 0.6667, 0.8333, 0.5393], ["N", 0.5, 0.0, 0.5393], ["N", 0.6667, 0.3333, 0.5393], ["N", 0.8333, 0.6667, 0.5393], ["N", 0.8333, 0.1667, 0.5393], ["Ga", 0.0, 0.5, 0.4968], ["Ga", 0.1667, 0.8333, 0.4968], ["Ga", 0.0, 0.0, 0.4968], ["Ga", 0.1667, 0.3333, 0.4968], ["Ga", 0.3333, 0.6667, 0.4968], ["Ga", 0.3333, 0.1667, 0.4968], ["Ga", 0.5, 0.5, 0.4968], ["Ga", 0.6667, 0.8333, 0.4968], ["Ga", 0.5, 0.0, 0.4968], ["Ga", 0.6667, 0.3333, 0.4968], ["Ga", 0.8333, 0.6667, 0.4968], ["Ga", 0.8333, 0.1667, 0.4968], ["N", 0.1667, 0.6667, 0.4829], ["N", 0.3333, 1.0, 0.4829], ["N", 0.1667, 0.1667, 0.4829], ["N", 0.3333, 0.5, 0.4829], ["N", 0.5, 0.8333, 0.4829], ["N", 0.5, 0.3333, 0.4829], ["N", 0.6667, 0.6667, 0.4829], ["N", 0.8333, 1.0, 0.4829], ["N", 0.6667, 0.1667, 0.4829], ["N", 0.8333, 0.5, 0.4829], ["N", 0.0, 0.8333, 0.4829], ["N", 1.0, 0.3333, 0.4829], ["Ga", 0.1667, 0.6667, 0.4403], ["Ga", 0.3333, 1.0, 0.4403], ["Ga", 0.1667, 0.1667, 0.4403], ["Ga", 0.3333, 0.5, 0.4403], ["Ga", 0.5, 0.8333, 0.4403], ["Ga", 0.5, 0.3333, 0.4403], ["Ga", 0.6667, 0.6667, 0.4403], ["Ga", 0.8333, 1.0, 0.4403], ["Ga", 0.6667, 0.1667, 0.4403], ["Ga", 0.8333, 0.5, 0.4403], ["Ga", 0.0, 0.8333, 0.4403], ["Ga", 1.0, 0.3333, 0.4403], ["N", 0.0, 0.5, 0.4264], ["N", 0.1667, 0.8333, 0.4264], ["N", 0.0, 0.0, 0.4264], ["N", 0.1667, 0.3333, 0.4264], ["N", 0.3333, 0.6667, 0.4264], ["N", 0.3333, 0.1667, 0.4264], ["N", 0.5, 0.5, 0.4264], ["N", 0.6667, 0.8333, 0.4264], ["N", 0.5, 0.0, 0.4264], ["N", 0.6667, 0.3333, 0.4264], ["N", 0.8333, 0.6667, 0.4264], ["N", 0.8333, 0.1667, 0.4264], ["Ga", 0.0, 0.5, 0.3839], ["Ga", 0.1667, 0.8333, 0.3839], ["Ga", 0.0, 0.0, 0.3839], ["Ga", 0.1667, 0.3333, 0.3839], ["Ga", 0.3333, 0.6667, 0.3839], ["Ga", 0.3333, 0.1667, 0.3839], ["Ga", 0.5, 0.5, 0.3839], ["Ga", 0.6667, 0.8333, 0.3839], ["Ga", 0.5, 0.0, 0.3839], ["Ga", 0.6667, 0.3333, 0.3839], ["Ga", 0.8333, 0.6667, 0.3839], ["Ga", 0.8333, 0.1667, 0.3839], ["N", 0.1667, 0.6667, 0.37], ["N", 0.3333, 1.0, 0.37], ["N", 0.1667, 0.1667, 0.37], ["N", 0.3333, 0.5, 0.37], ["N", 0.5, 0.8333, 0.37], ["N", 0.5, 0.3333, 0.37], ["N", 0.6667, 0.6667, 0.37], ["N", 0.8333, 1.0, 0.37], ["N", 0.6667, 0.1667, 0.37], ["N", 0.8333, 0.5, 0.37], ["N", 0.0, 0.8333, 0.37], ["N", 1.0, 0.3333, 0.37], ["H", 0.3333, 1.0, 0.3478], ["H", 0.1667, 0.1667, 0.3478], ["H", 0.3333, 0.5, 0.3478], ["H", 0.5, 0.8333, 0.3478], ["H", 0.6667, 0.6667, 0.3478], ["H", 0.6667, 0.1667, 0.3478], ["H", 0.8333, 0.5, 0.3478], ["H", 0.0, 0.8333, 0.3478], ["H", 1.0, 0.3333, 0.3478], ["Ga", 0.998, 0.4989, 0.0006], ["Ga", 0.1646, 0.8275, 0.9995], ["Ga", 0.0002, 0.9973, 0.0], ["Ga", 0.167, 0.3338, 0.9977], ["Ga", 0.333, 0.6673, 0.9993], ["Ga", 0.3324, 0.1658, 0.0004], ["Ga", 0.501, 0.4975, 0.0015], ["Ga", 0.6649, 0.8299, 0.001], ["Ga", 0.5006, 0.9999, 0.9994], ["Ga", 0.6639, 0.3323, 0.0003], ["Ga", 0.8298, 0.6632, 0.0018], ["Ga", 0.8331, 0.1674, 0.9999], ["N", 0.1655, 0.6636, 0.0142], ["N", 0.3308, 0.9967, 0.0129], ["N", 0.1655, 0.1675, 0.0134], ["N", 0.333, 0.4997, 0.0127], ["N", 0.499, 0.8331, 0.0137], ["N", 0.4987, 0.3298, 0.0148], ["N", 0.6651, 0.6647, 0.0158], ["N", 0.8333, 0.9998, 0.013], ["N", 0.6657, 0.1661, 0.014], ["N", 0.8308, 0.4972, 0.0146], ["N", 0.0002, 0.8309, 0.0141], ["N", 0.0024, 0.3333, 0.0135], ["Ga", 0.1665, 0.6664, 0.0563], ["Ga", 0.3329, 0.9994, 0.0558], ["Ga", 0.1666, 0.1674, 0.0559], ["Ga", 0.3327, 0.4998, 0.0557], ["Ga", 0.4996, 0.8333, 0.0561], ["Ga", 0.5002, 0.3328, 0.0567], ["Ga", 0.6665, 0.6664, 0.0572], ["Ga", 0.8336, 0.0003, 0.056], ["Ga", 0.6664, 0.1666, 0.0562], ["Ga", 0.8329, 0.4995, 0.0566], ["Ga", 0.0004, 0.8331, 0.0563], ["Ga", 0.0009, 0.3335, 0.0559], ["N", 0.0, 0.5, 0.0703], ["N", 0.1667, 0.8333, 0.0703], ["N", 0.0, 0.0, 0.0703], ["N", 0.1667, 0.3333, 0.0703], ["N", 0.3333, 0.6667, 0.0703], ["N", 0.3333, 0.1667, 0.0703], ["N", 0.5, 0.5, 0.0703], ["N", 0.6667, 0.8333, 0.0703], ["N", 0.5, 0.0, 0.0703], ["N", 0.6667, 0.3333, 0.0703], ["N", 0.8333, 0.6667, 0.0703], ["N", 0.8333, 0.1667, 0.0703], ["Ga", 0.0, 0.5, 0.1129], ["Ga", 0.1667, 0.8333, 0.1129], ["Ga", 0.0, 0.0, 0.1129], ["Ga", 0.1667, 0.3333, 0.1129], ["Ga", 0.3333, 0.6667, 0.1129], ["Ga", 0.3333, 0.1667, 0.1129], ["Ga", 0.5, 0.5, 0.1129], ["Ga", 0.6667, 0.8333, 0.1129], ["Ga", 0.5, 0.0, 0.1129], ["Ga", 0.6667, 0.3333, 0.1129], ["Ga", 0.8333, 0.6667, 0.1129], ["Ga", 0.8333, 0.1667, 0.1129], ["N", 0.1667, 0.6667, 0.1268], ["N", 0.3333, 1.0, 0.1268], ["N", 0.1667, 0.1667, 0.1268], ["N", 0.3333, 0.5, 0.1268], ["N", 0.5, 0.8333, 0.1268], ["N", 0.5, 0.3333, 0.1268], ["N", 0.6667, 0.6667, 0.1268], ["N", 0.8333, 1.0, 0.1268], ["N", 0.6667, 0.1667, 0.1268], ["N", 0.8333, 0.5, 0.1268], ["N", 0.0, 0.8333, 0.1268], ["N", 1.0, 0.3333, 0.1268], ["Ga", 0.1667, 0.6667, 0.1693], ["Ga", 0.3333, 1.0, 0.1693], ["Ga", 0.1667, 0.1667, 0.1693], ["Ga", 0.3333, 0.5, 0.1693], ["Ga", 0.5, 0.8333, 0.1693], ["Ga", 0.5, 0.3333, 0.1693], ["Ga", 0.6667, 0.6667, 0.1693], ["Ga", 0.8333, 1.0, 0.1693], ["Ga", 0.6667, 0.1667, 0.1693], ["Ga", 0.8333, 0.5, 0.1693], ["Ga", 0.0, 0.8333, 0.1693], ["Ga", 1.0, 0.3333, 0.1693], ["N", 0.0, 0.5, 0.1832], ["N", 0.1667, 0.8333, 0.1832], ["N", 0.0, 0.0, 0.1832], ["N", 0.1667, 0.3333, 0.1832], ["N", 0.3333, 0.6667, 0.1832], ["N", 0.3333, 0.1667, 0.1832], ["N", 0.5, 0.5, 0.1832], ["N", 0.6667, 0.8333, 0.1832], ["N", 0.5, 0.0, 0.1832], ["N", 0.6667, 0.3333, 0.1832], ["N", 0.8333, 0.6667, 0.1832], ["N", 0.8333, 0.1667, 0.1832], ["Ga", 0.0, 0.5, 0.2257], ["Ga", 0.1667, 0.8333, 0.2257], ["Ga", 0.0, 0.0, 0.2257], ["Ga", 0.1667, 0.3333, 0.2257], ["Ga", 0.3333, 0.6667, 0.2257], ["Ga", 0.3333, 0.1667, 0.2257], ["Ga", 0.5, 0.5, 0.2257], ["Ga", 0.6667, 0.8333, 0.2257], ["Ga", 0.5, 0.0, 0.2257], ["Ga", 0.6667, 0.3333, 0.2257], ["Ga", 0.8333, 0.6667, 0.2257], ["Ga", 0.8333, 0.1667, 0.2257], ["N", 0.1667, 0.6667, 0.2396], ["N", 0.3333, 1.0, 0.2396], ["N", 0.1667, 0.1667, 0.2396], ["N", 0.3333, 0.5, 0.2396], ["N", 0.5, 0.8333, 0.2396], ["N", 0.5, 0.3333, 0.2396], ["N", 0.6667, 0.6667, 0.2396], ["N", 0.8333, 1.0, 0.2396], ["N", 0.6667, 0.1667, 0.2396], ["N", 0.8333, 0.5, 0.2396], ["N", 0.0, 0.8333, 0.2396], ["N", 1.0, 0.3333, 0.2396], ["H", 0.3333, 1.0, 0.2618], ["H", 0.1667, 0.1667, 0.2618], ["H", 0.3333, 0.5, 0.2618], ["H", 0.5, 0.8333, 0.2618], ["H", 0.6667, 0.6667, 0.2618], ["H", 0.6667, 0.1667, 0.2618], ["H", 0.8333, 0.5, 0.2618], ["H", 0.0, 0.8333, 0.2618], ["H", 1.0, 0.3333, 0.2618], ["Ti", 0.4946, 0.3239, 0.9351], ["Ti", 0.7982, 0.4095, 0.7261], ["O", 0.1456, 0.684, 0.7806], ["O", 0.4748, 0.0833, 0.8103], ["Ti", 0.5012, 0.5309, 0.8895], ["Ti", 0.7758, 0.8502, 0.7215], ["O", 0.6389, 0.6619, 0.8643], ["O", 0.8396, 0.5032, 0.8615], ["O", 0.9693, 0.4875, 0.9607], ["Ti", 0.9369, 0.1811, 0.8216], ["O", 0.6485, 0.8759, 0.7455], ["Ti", 0.8273, 0.3383, 0.9441], ["O", 0.1641, 0.5371, 0.6964], ["O", 0.5048, 0.0045, 0.9597], ["O", 0.9716, 0.9679, 0.6461], ["O", 0.5, 0.0516, 0.7518], ["O", 0.5364, 0.3098, 0.6985], ["O", 0.8208, 0.6688, 0.962], ["Ti", 0.7474, 0.9157, 0.7838], ["O", 0.6634, 0.3323, 0.9592], ["Sc", 0.1679, 0.6202, 0.7385], ["O", 0.6102, 0.4764, 0.9105], ["O", 0.3393, 0.1881, 0.9606], ["O", 0.0898, 0.5118, 0.8537], ["O", 0.705, 0.0532, 0.795], ["O", 0.5054, 0.0237, 0.6471], ["O", 0.3054, 0.4678, 0.8779], ["O", 0.3645, 0.7746, 0.7408], ["O", 0.9179, 0.0155, 0.8052], ["Ti", 0.2192, 0.7107, 0.9332], ["O", 0.9611, 0.4621, 0.7453], ["O", 0.3517, 0.2047, 0.7591], ["O", 0.8106, 0.6632, 0.6498], ["O", 0.7288, 0.3183, 0.8072], ["Ti", 0.6555, 0.4813, 0.6748], ["O", 0.3921, 0.5446, 0.6989], ["O", 0.8123, 0.7654, 0.9132], ["O", 0.023, 0.9886, 0.9605], ["O", 0.1489, 0.9304, 0.8021], ["Ti", 0.6308, 0.9857, 0.667], ["O", 0.4902, 0.1777, 0.9151], ["O", 0.5886, 0.4695, 0.8209], ["Ti", 0.8098, 0.8059, 0.8757], ["O", 0.0493, 0.2323, 0.906], ["O", 0.3372, 0.8618, 0.9099], ["Ti", 0.139, 0.8787, 0.8793], ["O", 0.6774, 0.0718, 0.9063], ["O", 0.8777, 0.3515, 0.9046], ["O", 0.3538, 0.1664, 0.6483], ["O", 0.6722, 0.7052, 0.6956], ["Ti", 0.8477, 0.1856, 0.7012], ["Ti", 0.5146, 0.9128, 0.7288], ["Sc", 0.9857, 0.8092, 0.9387], ["O", 0.0305, 0.2652, 0.707], ["O", 0.1424, 0.7927, 0.9591], ["Sc", 0.069, 0.0133, 0.7731], ["O", 0.1709, 0.3283, 0.9568], ["O", 0.1249, 0.9713, 0.9101], ["O", 0.6187, 0.0823, 0.6982], ["O", 0.0536, 0.6982, 0.9023], ["Ti", 0.6239, 0.1596, 0.7863], ["O", 0.9698, 0.31, 0.7938], ["O", 0.6557, 0.7944, 0.9622], ["Ti", 0.8486, 0.1445, 0.8898], ["O", 0.9457, 0.8604, 0.6995], ["O", 0.873, 0.8895, 0.7568], ["Ti", 0.0786, 0.7318, 0.8083], ["O", 0.8253, 0.1819, 0.7412], ["O", 0.3529, 0.5384, 0.8188], ["O", 0.5116, 0.6465, 0.9156], ["O", 0.8879, 0.6246, 0.806], ["O", 0.798, 0.9834, 0.6953], ["O", 0.2111, 0.8058, 0.8403], ["Ti", 0.1955, 0.3945, 0.9182], ["Ti", 0.7558, 0.4745, 0.8254], ["O", 0.8326, 0.1969, 0.9605], ["Ti", 0.6562, 0.6595, 0.9423], ["Ti", 0.4623, 0.1855, 0.7346], ["Ti", 0.5036, 0.0232, 0.9221], ["O", 0.846, 0.1997, 0.853], ["O", 0.132, 0.7379, 0.7054], ["Ti", 0.2905, 0.3432, 0.75], ["O", 0.8258, 0.3343, 0.6942], ["O", 0.5084, 0.828, 0.6914], ["Ti", 0.9836, 0.5179, 0.8836], ["O", 0.0232, 0.5351, 0.6481], ["O", 0.5301, 0.4911, 0.9623], ["O", 0.5279, 0.5236, 0.6516], ["O", 0.275, 0.0476, 0.8603], ["O", 0.2787, 0.2988, 0.713], ["O", 0.1525, 0.5348, 0.9131], ["O", 0.665, 0.834, 0.6478], ["Ti", 0.204, 0.3913, 0.6898], ["O", 0.3492, 0.0493, 0.7017], ["O", 0.6484, 0.3461, 0.6499], ["Ti", 0.2125, 0.4504, 0.8447], ["Ti", 0.0062, 0.3089, 0.7558], ["Ti", 0.4722, 0.1564, 0.6712], ["Ti", 0.3027, 0.9884, 0.8272], ["Ti", 0.1405, 0.9042, 0.7047], ["O", 0.1966, 0.4524, 0.7496], ["Ti", 0.1667, 0.6616, 0.6678], ["O", 0.9767, 0.8258, 0.8606], ["O", 0.6449, 0.305, 0.7511], ["O", 0.1057, 0.2042, 0.763], ["Ti", 0.4927, 0.663, 0.6737], ["O", 0.113, 0.2646, 0.8361], ["O", 0.136, 0.9387, 0.7406], ["Sc", 0.17, 0.1421, 0.9359], ["O", 0.1827, 0.8271, 0.6513], ["O", 0.7967, 0.1322, 0.6516], ["O", 0.7768, 0.54, 0.7056], ["O", 0.4572, 0.4868, 0.7672], ["Ti", 0.513, 0.5622, 0.8022], ["O", 0.3373, 0.6672, 0.6497], ["O", 0.1855, 0.3464, 0.6523], ["O", 0.3134, 0.677, 0.9597], ["Ti", 0.8392, 0.831, 0.6657], ["O", 0.642, 0.7526, 0.8004], ["O", 0.3416, 0.3335, 0.916], ["O", 0.838, 0.9813, 0.8776]]}, "definitions": "The barrier for holes is the channel's valence edge less the insulator's, and that for electrons is the insulator's conduction edge less the channel's. By our own rule, the glass's valence edge passes over one filled level for every 20 anions, which in oxides usually puts it 0.2 to 0.7 eV under the highest, and with nitrogen can put it further. Its conduction edge passes over up to as many empty levels that are spread over fewer than ten atoms.", "run_times": ["r²SCAN and HSE06 on the channel's crystal (4 atoms): 11 s on 16 vCPUs (Intel Xeon).", "melt, quench and vibrations of the glass with PET-MAD, 6 runs (106 atoms): 1,578 to 1,669 s each on 4 vCPUs (AMD EPYC).", "r²SCAN relaxation of the glass in the DFT code, 6 runs (106 atoms): 140 to 824 s each on 16 vCPUs (AMD EPYC, Intel Xeon).", "levels of the glass in the DFT code, once with HSE06 and twice with dielectric-dependent PBE0, 6 runs (106 atoms): 296 to 1,146 s each on 16 vCPUs (AMD EPYC, Intel Xeon).", "melt and quench of the insulator on the channel with PET-MAD, 10 runs (289 atoms): 731 to 1,846 s each on 16 vCPUs (AMD EPYC, Intel Xeon).", "r²SCAN relaxation of the stack in the DFT code, 10 runs (379 atoms): 341 to 1,014 s each on 16 vCPUs (AMD EPYC, Intel Xeon)."]}